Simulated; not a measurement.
{"formula": "Pd8AuGa2", "space_group": "C2/m", "property": "plasma frequency and Fermi velocity", "method": {"name": "r²SCAN", "program": "The DFT code and BoltzTraP2 26.3.1", "known_error": "In our tests on 28 metals, its plasma frequencies missed the measured ones by 13% in the median and were mostly too high, most of all in the magnets Fe and FeSn, at 1.7 and 2.6 times the measured."}, "notes": ["BoltzTraP2 interpolated the bands from 2646 irreducible k-points. The sums over the Fermi surface are at 300 K, without spin–orbit coupling. The plasma frequency is Drude's, unscreened. All electrons are taken to have one mean free path λ, which isn't calculated. Correlations that make electrons heavier are left out."], "structure": {"cell": {"a": 13.778, "b": 4.024, "c": 6.343, "beta": 110.12}, "sites": [["Pd", "4i", 0.1044, 0, 0.4706], ["Pd", "4i", 0.1794, 0, 0.9261], ["Pd", "4i", 0.3449, 0, 0.7769], ["Pd", "4i", 0.4576, 0, 0.2721], ["Au", "2a", 0, 0, 0], ["Ga", "4i", 0.2832, 0, 0.3388]], "relaxed_in": "r²SCAN", "starting_structure": "a calculated one from the Alexandria database"}, "values": {"plasma_frequency_eV": 4.54, "rms_fermi_velocity_1e5_m_per_s": 5.12, "resistivity_times_mean_free_path_1e-16_ohm_m2": 14.0, "lowest_plasma_frequency_eV": 4.06, "highest_plasma_frequency_eV": 4.92, "resistivity_times_mean_free_path_along_best_axis_1e-16_ohm_m2": 12.8, "resistivity_times_mean_free_path_along_worst_axis_1e-16_ohm_m2": 15.4}, "ground_state": {"method": "r²SCAN", "program": "dft", "energy_above_hull_meV_per_atom": 8, "magnetic_order": "none"}, "notes_on_the_results": {"notes": ["The plasma frequency is 4.92 eV normal to the ab plane, 4.60 along a and 4.06 along b, with a root mean square of 4.54. On their own k-mesh, these sums have 0.45 states per eV and atom at the Fermi level.", "The resistivity times λ is 12.8 × 10⁻¹⁶ Ω m² at 4° from c, 14.0 at 4° from the normal to the bc plane and 15.4 along b, with a harmonic mean of 14.0."]}, "run_times": {"this_property": ["r²SCAN single point with band energies, 9 runs (11 atoms, 288 k-points): from 14 s (bands at 121 k-points) to 29 s (bands at 882 k-points) on 16 vCPUs (AMD EPYC), summing to 3.5 min.", "BoltzTraP2, band interpolation and Boltzmann transport, 4 runs (11 atoms, 8 bands): from 6 s (121 irreducible k-points) to 44 s (2,646 irreducible k-points) on 4 vCPUs (AMD EPYC), summing to 70 s.", "Together these used 61 vCPU-minutes."]}}